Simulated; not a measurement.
{"formula": "LaRhGa4", "space_group": "Cmcm", "property": "relaxed structure and formation energy", "method": {"name": "r²SCAN", "program": "dft", "known_error": "On alloys and other crystals with few anions or none in our tests, it missed measured formation enthalpies by 0.05 eV per atom and volumes by 1.5% on average. Its competing phases and elements may have used any of our builds. Put on one zero, their energies agreed within 0.13 meV per atom in nine of ten, but about one magnetic run in fifty ended in another state."}, "notes": ["A learned potential took the relaxation's first steps, and DFT finished it. No distortion of lower symmetry was looked for, except any that an order of spins or orbitals brings, so the crystal may be unstable against one.", "The hull is built from a list of measured and predicted phases of these elements, in the same method. Most of those were relaxed by a learned potential and then loosely by DFT, which in a few left the potential's cell as it was.", "In our tests the cohesive energies of 22 transition metals missed by 0.4 eV per atom on average, and a compound carries its elements' errors in proportion.", "The states at the Fermi level are averaged over about 0.1 eV.", "A label such as Ga1 counts that element's sites, in the structure's order.", "The formation energy is relative to double hcp La, fcc Rh and α-Ga.", "Our list of phases has no other structure of this formula, so none was compared."], "structure": {"cell": {"a": 4.296, "b": 16.123, "c": 6.607}, "sites": [["La", "4c", 0, 0.3842, 0.25], ["Rh", "4c", 0, 0.7216, 0.25], ["Ga", "4a", 0, 0, 0], ["Ga", "4c", 0, 0.5719, 0.25], ["Ga", "8f", 0, 0.1864, 0.0536]], "relaxed_in": "r²SCAN", "before_relaxation": {"source": "a calculated one from the Alexandria database", "space_group": "Cmcm", "cell": {"a": 4.342, "b": 16.155, "c": 6.646}, "sites": [["La", "4c", 0, 0.3821, 0.25], ["Rh", "4c", 0, 0.7213, 0.25], ["Ga", "4a", 0, 0, 0], ["Ga", "4c", 0, 0.5699, 0.25], ["Ga", "8f", 0, 0.1848, 0.0527]]}}, "values": {"formation_energy_eV_per_atom": -0.692, "energy_above_hull_meV_per_atom": 44, "cohesive_energy_eV_per_atom": 4.15, "band_gap_eV": 0.0, "states_at_fermi_level_per_eV_per_atom": 0.3, "unenhanced_sommerfeld_coefficient_mJ_per_K2_per_mol_of_atoms": 0.7, "density_g_per_cm3": 7.56, "volume_Å3_per_atom": 19.07, "magnetic_order": "none", "dimensions_of_bonding": 3, "is_polar": false, "nearest_neighbours_Å": {"Rh–Ga": 2.41, "Ga–Ga": 2.6, "La–Ga": 3.03}, "neighbours": {"La": "13 Ga at 3.03 to 3.44 Å and 2 Rh at 3.39 Å", "Rh": "7 Ga (1 at 2.41, 2 at 2.49 and 4 at 2.57 Å) and 2 La at 3.39 Å", "Ga1": "8 Ga (4 at 2.95, 2 at 3.03 and 2 at 3.30 Å) and 4 La at 3.29 Å [cuboctahedron]", "Ga2": "1 Rh at 2.41 Å, 8 Ga (4 at 2.95 and 4 at 3.12 Å) and 3 La (1 at 3.03 and 2 at 3.38 Å) [distorted cuboctahedron]", "Ga3": "3 Rh (1 at 2.49 and 2 at 2.57 Å), 6 Ga (1 at 2.60 and 5 at 3.03 to 3.12 Å) and 3 La (2 at 3.15 and 1 at 3.44 Å)"}, "lowest_mixture_of_other_formulas": [{"formula": "La2Rh3Ga9", "space_group": "Cmcm", "share_of_atoms": 0.753, "formation_energy_eV_per_atom": -0.75, "structure_is_by_analogy": true}, {"formula": "La3Ga8", "space_group": "Immm", "share_of_atoms": 0.177, "formation_energy_eV_per_atom": -0.727, "structure_is_from": "Alexandria"}, {"formula": "La2RhGa10", "space_group": "I4/mmm", "share_of_atoms": 0.07, "formation_energy_eV_per_atom": -0.608, "structure_is_by_analogy": true}], "energy_above_that_mixture_meV_per_atom": 44}, "notes_on_the_results": {"notes": ["The relaxed crystal is itself among the listed phases, one from Alexandria.", "No lower state came from starting with parallel or opposed spins.", "Its electrons could fill whole bands, but these overlap the next by at least 1.52 eV."]}, "run_times": {"relaxation_and_ground_state": ["The learned potential PET-MAD, first guess at the structure, which DFT may not use (12 atoms): 11 s on 4 vCPUs (AMD EPYC).", "r²SCAN single point, 8 runs (12 atoms): from 14 s (192 k-points, light settings) to 36 s (160 k-points, spin-polarised, light settings) on 4 vCPUs (AMD EPYC), summing to 3.1 min.", "r²SCAN single point, 4 runs (24 atoms, spin-polarised, light settings): from 14 s (80 k-points) to 26 s (96 k-points) on 16 vCPUs (AMD EPYC), summing to 79 s.", "r²SCAN relaxation (12 atoms, 162 k-points, 6 steps): 13 s on 16 vCPUs (AMD EPYC).", "r²SCAN single point with band energies (12 atoms, 200 k-points, bands at 190 k-points): 38 s on 16 vCPUs (Intel Xeon).", "Together these used 48 vCPU-minutes."]}}